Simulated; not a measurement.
{"title": "Electromigration: the electrons' wind on Al as it jumps into a vacancy of Al2Y", "method": "Plane-wave PAW DFT, at 570 eV with a Fermi–Dirac smearing of 0.1 eV and no spin–orbit coupling, in a cell of 96 sites at the cold lattice. r²SCAN relaxed this named jump's ends, from shaken starts, and its path, by a nudged elastic band of five images that also tried three routes to the side, and searched its start and top for lower electronic states. Other routes through the crystal weren't searched here. On a spline through that band, and with no further relaxation, 9 images (half of them by symmetry) gave self-consistent Hamiltonians on 4×4×4 k-points, which the program projected on s, p and d orbitals on 2×2×2. The highest energy is that of a parabola through the top three. The wind is from our own script, and not from that program. It sets each Hamiltonian into the infinite crystal, solves for the scattered waves at the Fermi level (broadened by 0.06 eV) to all orders, fills them as a current would with one relaxation time for all, and sums their work on the atom and its yielding neighbours. Between images it interpolates the Hamiltonians by a cubic, and takes more points of that wherever the force peaks. PBEsol, RPBE and LAK take the same path, scaled to each one's own volume of the crystal, and start from the same spin state. This is a jump in the bulk, whereas atoms in a thin line mostly move along its boundaries and faces. LAK's energies aren't given.", "our tests": "From cells of 64 sites to ones of 108 or 125, r²SCAN's K changed by 1 to 11% for the own atoms of Al, Cu and Mo, by 9 µΩ·cm (over half of a value near zero) for Rh's, and by 40% for Ni in NiAl. From about 100 sites to twice as many, it changed by 7% for that jump and by 4% for one of Al in CuAl2. Twice as many images changed it by 2% or less for Mn in Cu and Nb in Al3Nb, by 3 and 12 µΩ·cm (17% and nearly all, of values near zero) for Ir in IrAl and Rh in RhSi, and by 6 to 48% for Co in Cu, Rh, Ir, W and Co2Si, whose electronic state seems to switch on the way. A band of 11 images changed it by at most 5% in five crooked jumps, and twice the broadening raised Mo's by 11%. On unrelaxed jumps in PBEsol, a rough second route through the program's own linear response gave the force at the top within about 15% in Cu and Al and 35% in Mo. The single relaxation time is untested, and matters most where electrons and holes nearly cancel.", "lab check": "This method missed its lab check. Against 14 firmly measured effective charges times resistivities, nearly all in noble or simple metals, the main method had the wrong sign in 1 (sodium, whose cold cell distorted), and erred by a factor of 1.7 on average, with a wrong sign counted as tenfold. Against 14 less certain ones it had the wrong sign in 4, and the factor was 3.3. In transition metals its sign was wrong in 3 of 4. Most measurements include the direct force, and laboratories differ severalfold. We found none for Ru, Mo, Rh, Ir, W or a compound.", "host": {"formula": "Al2Y", "structure": "C15", "space group": "Fd-3m (227)", "a, b and c in r²SCAN, Å": [7.855, 7.855, 7.855]}, "jump": {"sites": "from the Al site to another", "length, Å": 2.78, "in units of a, b and c": [0.0, -0.25, 0.25], "its path, in r²SCAN": "With its copies this jump leads through the whole crystal."}, "result": {"about": "K is the current's work over the whole jump, divided by the jump's length, the charge e and the current density. It's negative where the atom is pushed along the electrons' flow, towards the anode, and K over the metal's resistivity is the wind's part of this jump's effective charge Z*. The field's direct force isn't in it. An element's measured Z* combines all the jumps that carry it through the crystal, and a solute's also has the flow of vacancies around it.", "the wind's coefficient K, in µΩ·cm, for a current along the jump": {"r²SCAN": -240, "PBEsol": -207, "RPBE": -208, "LAK": -261}, "K with the Fermi level 0.05 eV lower and higher, in r²SCAN": [-255, -217], "direction": "As calculated, with the current along the jump, the wind pushes it along the electrons' flow in each method, and their range is 24% of their mean. K's real sign may be the opposite, since this method often had the wrong sign against the few, uncertain measurements in transition metals.", "the size of its mean force at 10 MA/cm², in r²SCAN, eV/µm": 0.24, "the highest energy over the start, with no current, eV": {"r²SCAN": 0.93, "PBEsol": 0.81, "RPBE": 0.78}, "rates": {"about": "The common logarithm of (kT/h) exp(−E/kT), per second, for this jump once the vacancy is there, with the highest energy as E. The prefactor is assumed, so it may be a power of ten or two off. In our tests, larger cells changed such barriers by up to 7%, or by up to about 2.5 powers of ten at 105 °C.", "105 °C": {"r²SCAN": 0.5, "PBEsol": 2.1, "RPBE": 2.5}, "400 °C": {"r²SCAN": 6.2, "PBEsol": 7.1, "RPBE": 7.3}}}, "along the path, in r²SCAN": {"the atom's progress along the jump at each image, Å": [0.03, 0.34, 0.68, 1.03, 1.39, 1.74, 2.1, 2.44, 2.75], "energy at each image, eV": [0.0, 0.15, 0.49, 0.81, 0.93, 0.81, 0.49, 0.15, 0.0], "K in each stretch between images, µΩ·cm": [-112, -171, -295, -381, -381, -295, -171, -112], "its nearest atoms in r²SCAN, Å": {"at the start": ["2 Al at 2.74", "1 Al at 2.78", "2 Al at 2.80", "1 Y at 3.25", "2 Y at 3.26", "2 Y at 3.27", "1 Y at 3.28"], "at the top": ["2 Al at 2.61", "1 Y at 2.91", "2 Y at 3.01"]}, "the whole defect's resistivity, µΩ·cm per at.%": {"by our script, with Ziman's formula, along the jump": {"at the start": 30.1, "at the middle image": 44.9}, "at the start, as a mean over directions": {"by that formula": 28.1, "by the program's own solver, in r²SCAN": 25.7}}}, "series": ["The electrons' wind on the host atoms in conductors for wiring"], "structures, in r²SCAN": {"crystal": {"primitive vectors, Å": [[0.0, 3.9274, 3.9274], [3.9274, 0.0, 3.9274], [3.9274, 3.9274, 0.0]], "atoms, Å": ["Y 5.8912 5.8912 5.8912", "Y 3.9274 3.9274 3.9274", "Al 2.9456 0.9819 2.9456", "Al 2.9456 2.9456 0.9819", "Al 0.9819 2.9456 2.9456", "Al 0.9819 0.9819 0.9819"], "supercell, in primitive vectors": [[1, 1, 1], [-1, 3, -1], [-3, 1, 1]]}, "the jump's two sites, Å": [[2.9456, 0.9819, 2.9456], [2.9456, -0.9819, 4.9093]], "the atom and its nearest at the start, from its first site": ["Al 0.007 -0.023 0.021", "Al 1.942 -1.956 0.021", "Al 1.941 -0.022 1.957", "Al 0.004 1.946 -1.947", "Al -1.971 1.959 0.001", "Al -1.972 -0.001 -1.96", "Y 0.976 -0.987 -2.931", "Y 0.975 2.931 0.988", "Y -0.992 -2.954 -1.011", "Y -0.991 1.01 2.954", "Y -2.977 -0.974 0.973", "Y 2.953 0.989 -0.99", "Al -1.943 -3.907 1.972", "Al -1.944 -1.973 3.908", "Al 3.911 -1.96 -1.947", "Al 3.91 1.946 1.959", "Al 1.963 -3.935 -1.959", "Al 1.963 1.96 3.936"], "the atom and its nearest at the top, from its first site": ["Al -0.185 -0.981 0.982", "Al 2.024 -1.962 0.002", "Al 2.025 -0.002 1.962", "Y -3.097 -0.982 0.982", "Y -1.029 1.057 3.023", "Y -1.028 -3.022 -1.057", "Al -1.944 1.9 0.034", "Al -1.945 -0.034 -1.9", "Al -1.945 -1.931 3.864", "Al -1.945 -3.864 1.932", "Y 0.983 2.937 0.997", "Y 0.984 -0.965 4.901", "Y 0.984 -0.998 -2.936", "Y 0.984 -4.901 0.965", "Al -0.006 -3.892 3.893", "Al -0.006 1.93 -1.93", "Y 2.983 0.989 -0.989", "Y 2.984 -2.955 2.954", "Al 1.966 1.974 3.937", "Al 1.967 -3.937 -1.974"]}, "run_times": ["r²SCAN relaxation of the perfect crystal (6 atoms): 11 s on 8 vCPUs (AMD EPYC).", "r²SCAN relaxations and nudged elastic band in the DFT code (95 atoms): 4,480 s on 16 vCPUs (Intel Xeon).", "r²SCAN single points along a jump, with their models in local orbitals, in the DFT code (95 atoms): 1,858 s on 16 vCPUs (Intel Xeon 6975P-C).", "PBEsol stresses of the perfect crystal, for its volume, in the DFT code (6 atoms): 15 s on 8 vCPUs (AMD EPYC).", "PBEsol single points along a jump, with their models in local orbitals, in the DFT code (95 atoms): 2,377 s on 16 vCPUs (Intel Xeon).", "RPBE stresses of the perfect crystal, for its volume, in the DFT code (6 atoms): 16 s on 8 vCPUs (AMD EPYC).", "RPBE single points along a jump, with their models in local orbitals, in the DFT code (95 atoms): 1,614 s on 16 vCPUs (Intel Xeon).", "LAK stresses of the perfect crystal, for its volume, in the DFT code (6 atoms): 31 s on 8 vCPUs (Intel Xeon).", "LAK single points along a jump, with their models in local orbitals, in the DFT code (95 atoms): 2,215 s on 16 vCPUs (Intel Xeon 6975P-C).", "r²SCAN residual resistivity in the DFT code (95 atoms): 190 s on 16 vCPUs (Intel Xeon)."]}